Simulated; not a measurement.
{"formula": "Mg3Au2Zn7", "space_group": "R-3m", "property": "Bader charges", "method": {"name": "r²SCAN, with Bader's analysis of the density", "program": "our DFT code", "known_error": "In our tests on over 100 crystals, our DFT code's and VASP's mean charges of an element differed by 0.01 e in the median, and by about 0.3 e at most, in perchlorates, where our DFT code's match a calculation with all the electrons."}, "notes": ["Sites are numbered by element in the order of the structure's list, and are given only where an element's atoms differ by 0.05 e or more.", "A Bader charge is not an oxidation state: in a salt it's usually smaller, and in an alloy it also counts how the atoms share the space.", "Our own script averages the atoms' charges, and gives any maximum of the density on a bond between two like atoms of a non-metal or metalloid to those atoms.", "Electrons between the atoms, as in an electride, count as an atom's unless the density has a maximum there.", "The values leave out spin–orbit coupling."], "values": {"mean_charges_e": {"Mg": 1.57, "Au": -1.05, "Zn": -0.37}, "charges_of_unlike_sites_e": {"Mg1": 1.63, "Mg2": 1.54, "Zn1": -0.71, "Zn2": -0.32}, "mean_basin_volumes_Å3": {"Mg": 6.9, "Au": 24.2, "Zn": 18.3}}, "structure": {"cell": {"a": 5.15, "c": 25.774}, "sites": [["Mg", "3a", 0, 0, 0], ["Mg", "6c", 0, 0, 0.1451], ["Au", "6c", 0, 0, 0.334], ["Zn", "3b", 0, 0, 0.5], ["Zn", "18h", 0.1646, 0.8354, 0.2465]], "relaxed_in": "r²SCAN", "starting_structure": "a calculated one from the Alexandria database"}, "ground_state": {"method": "r²SCAN", "program": "our DFT code", "energy_above_hull_meV_per_atom": 38, "magnetic_order": "none"}, "run_times": {"this_property": ["Our DFT code, r²SCAN single point with Bader charges (12 atoms, 500 k-points): 35 s on 4 vCPUs (AMD EPYC)."]}}